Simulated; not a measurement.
{"formula": "Tl2ThAs2O6", "space_group": "C2/m", "property": "spin–orbit splittings at the band edges", "method": {"name": "r²SCAN with spin–orbit coupling", "program": "dft", "known_error": "In our tests on 11 semiconductors with no atom heavier than tellurium, r²SCAN's split-off energies were typically 5% under the measured ones (in Carrier and Wei, arXiv:cond-mat/0403409), while its gaps are usually too narrow, and its spin splittings have had only one test against measurement (Sakano et al., arXiv:1205.3005)."}, "notes": ["The bands, and so the gap, were made self-consistent with spin–orbit coupling, with no atom moved.", "The crystal has an inversion, which with time reversal keeps every level twofold, so no band's spins are split.", "Coordinates of k are in the reciprocal axes of the conventional cell.", "The remaining notes are on the crystal's structure and ground state.", "The gap in r²SCAN+rVV10 is typically 20 to 30% too narrow, by our tests.", "With spin–orbit coupling a gap in r²SCAN+rVV10 is usually too narrow, so it needn't be nearer the real one than the gap without."], "structure": {"cell": {"a": 10.494, "b": 6.055, "c": 6.874, "beta": 100.65}, "sites": [["Tl", "4i", 0.3095, 0, 0.797], ["Th", "2a", 0, 0, 0], ["As", "4i", 0.3711, 0, 0.3067], ["O", "4i", 0.2099, 0, 0.1708], ["O", "8j", 0.0661, 0.2799, 0.8157]], "relaxed_in": "r²SCAN+rVV10", "starting_structure": "a calculated one from the Alexandria database"}, "values": {"r²SCAN_gap_without_the_coupling_eV": 2.85, "r²SCAN_gap_with_the_coupling_eV": 2.67, "valence_top_at": "zone-boundary point k = (1, 0, 0)", "conduction_bottom_at": "near k = (0.65, 0.44, 0.07)", "valence_spin_splitting_meV": 0, "valence_spin_splitting_coefficient_α_eV_Å": 0, "conduction_spin_splitting_meV": 0, "conduction_spin_splitting_coefficient_α_eV_Å": 0}, "ground_state": {"method": "r²SCAN+rVV10", "program": "dft", "energy_above_hull_meV_per_atom": 68, "magnetic_order": "none"}, "notes_on_the_results": {"notes": ["Without the coupling, neither edge is a threefold level that lies clear of the other bands, so no split-off energy is given."]}, "run_times": {"this_property": ["r²SCAN single point, 2 runs (11 atoms): 9 s (48 k-points) and 19 s (180 k-points) on 4 vCPUs (Intel Xeon).", "r²SCAN single point with band energies (11 atoms, 48 k-points, bands at 107 k-points): 12 s on 16 vCPUs (Intel Xeon).", "r²SCAN single point with band energies, 2 runs (11 atoms, 48 k-points): 10 s (bands at 15 k-points) and 16 s (bands at 37 k-points) on 4 vCPUs (Intel Xeon).", "r²SCAN+SOC single point with band energies (11 atoms, 48 k-points, with a search for the band edges over many further k-points): 25 s on 16 vCPUs (Intel Xeon).", "Together these used 13 vCPU-minutes."]}}